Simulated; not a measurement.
{"formula": "RbKSnS3", "space_group": "P-1", "property": "band gap", "method": {"name": "HSE06, without phonons or spin–orbit coupling, but for the values that name the coupling", "program": "dft", "known_error": "In our tests on 150 semiconductors to which it gave 1 to 4 eV, HSE06 missed the measured gap by 0.3 eV on average, and was up to about 1 eV too narrow in ionic ones."}, "notes": ["HSE06's band edges were sought on its k-mesh, at points where the ground state's bands lie at or near their edges, and where its own levels pointed to a narrower gap. So a place that symmetry doesn't fix is usually taken from those bands, and is only rough.", "The change that spin–orbit coupling makes to the gap is from HSE06 made self-consistent with it.", "Coordinates of k are in the reciprocal axes of the conventional cell."], "structure": {"cell": {"a": 6.809, "b": 7.551, "c": 8.278, "alpha": 75.75, "beta": 72.46, "gamma": 66.35}, "sites": [["Rb", "2i", 0.1491, 0.4615, 0.1909], ["K", "2i", 0.416, 0.7942, 0.3706], ["Sn", "2i", 0.1452, 0.9335, 0.8041], ["S", "2i", 0.1375, 0.175, 0.5645], ["S", "2i", 0.2297, 0.0404, 0.0286], ["S", "2i", 0.3449, 0.6056, 0.7701]], "relaxed_in": "r²SCAN+rVV10", "starting_structure": "a calculated one from the Open Quantum Materials Database"}, "values": {"band_gap_eV": 3.4, "gap_type": "indirect, but nearly direct", "valence_top_at": "near k = (0.04, 0.23, 0.33)", "conduction_bottom_at": "Γ", "least_direct_gap_eV": 3.41, "least_direct_gap_at": "Γ", "band_gap_with_spin_orbit_eV": 3.4, "gap_type_with_spin_orbit": "direct, or nearly so", "least_direct_gap_with_spin_orbit_eV": 3.4}, "ground_state": {"method": "r²SCAN+rVV10", "program": "dft", "energy_above_hull_meV_per_atom": 0, "band_gap_eV": 2.75, "band_gap_with_spin_orbit_eV": 2.75, "magnetic_order": "none"}, "run_times": {"this_property": ["HSE06 single point with band energies (12 atoms, 36 k-points, bands at 9 k-points): 30 s on 32 vCPUs (Intel Xeon).", "HSE06 single point with band energies (12 atoms, 12 k-points, bands at 1 k-point): 16 s on 16 vCPUs (Intel Xeon).", "HSE06+SOC single point with band energies (12 atoms, 12 k-points, bands at 1 k-point): 96 s on 16 vCPUs (Intel Xeon).", "Together these used 46 vCPU-minutes."]}}